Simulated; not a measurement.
{"formula": "CuGaO2", "space_group": "P6_3/mmc", "property": "elastic stiffness", "method": {"name": "r²SCAN, from the stresses under strains of about 1% with the atoms relaxed, at 0 K", "program": "dft", "known_error": "In our tests of r²SCAN on semiconductors and insulators without moments, the bulk modulus was typically 6% from the measured one (167 crystals), and the shear modulus 4%, mostly too high (57)."}, "notes": ["The constants are the independent ones, in Voigt's notation, with x along a and y in the plane of a and b.", "The first three moduli are a polycrystal's, as Hill's means of Reuss's and Voigt's bounds, and they give the sound speeds and the Debye temperature. The hydrostatic bulk modulus is a single crystal's, in the limit of zero pressure. The minimum conductivity is Cahill's estimate of what vibrations alone would carry in the same solid fully disordered, at high temperature, and isn't the crystal's.", "An elastically stable crystal can still have unstable vibrations.", "The remaining notes are on the crystal's structure and ground state.", "r²SCAN puts Cu's and Ag's filled d levels too high, so such a compound's gap is typically 0.8 to 1.5 eV too narrow, and can close."], "caution": "Some of these results are doubtful; see the notes after them.", "values": {"bulk_modulus_GPa": 175, "shear_modulus_GPa": 66.7, "young_modulus_GPa": 177, "poisson_ratio": 0.33, "elastically_stable": true, "elastic_constants_GPa": {"C11": 261, "C12": 92.5, "C13": 106, "C33": 516, "C44": 32.8}, "density_g_per_cm3": 6.3, "hydrostatic_bulk_modulus_GPa": 166, "bulk_modulus_bounds_GPa": [166, 183], "shear_modulus_bounds_GPa": [54.5, 78.8], "universal_anisotropy_index": 2.3, "bulk_over_shear_modulus": 2.62, "young_moduli_along_x_y_z_GPa": [218, 218, 452], "linear_compressibilities_along_x_y_z_per_TPa": [2.56, 2.56, 0.88], "longitudinal_sound_speed_km_per_s": 6.47, "transverse_sound_speed_km_per_s": 3.25, "mean_sound_speed_km_per_s": 3.65, "debye_temperature_K": 490, "minimum_lattice_thermal_conductivity_W_per_m_K": 1.5}, "measured": ["Measured on CuGaO2 (delafossite, R-3m): bulk modulus 202 GPa (powder).", "Measured on CuGaO2 (R-3m): density 6.034 g/cm³ (X-ray)."], "structure": {"cell": {"a": 2.966, "c": 11.432}, "sites": [["Cu", "2c", "1/3", "2/3", 0.25], ["Ga", "2a", 0, 0, 0], ["O", "4f", "1/3", "2/3", 0.0882]], "relaxed_in": "r²SCAN", "starting_structure": "a calculated one from the Alexandria database"}, "ground_state": {"method": "r²SCAN", "program": "dft", "energy_above_hull_meV_per_atom": 0, "magnetic_order": "none"}, "notes_on_the_results": {"notes": ["The crystal is so anisotropic that its polycrystal's shear modulus, and what follows from that, is only a rough guide."]}, "run_times": {"this_property": ["r²SCAN relaxation in a fixed cell for the elastic constants, 2 runs (8 atoms, 300 k-points, 3 steps): 9 s each on 4 vCPUs (AMD EPYC).", "r²SCAN relaxation in a fixed cell for the elastic constants, 2 runs (8 atoms, 300 k-points): 11 s (4 steps) and 12 s (3 steps) on 16 vCPUs (AMD EPYC).", "Together these used 7.3 vCPU-minutes."]}}